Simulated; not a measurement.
{"formula": "LaNbO4", "space_group": "Cmc2_1", "property": "Bader charges", "method": {"name": "r²SCAN, with Bader's analysis of the density", "program": "our DFT code", "known_error": "In our tests on over 100 crystals, our DFT code's and VASP's mean charges of an element differed by 0.01 e in the median, and by about 0.3 e at most, in perchlorates, where our DFT code's match a calculation with all the electrons."}, "notes": ["Sites are numbered by element in the order of the structure's list, and are given only where an element's atoms differ by 0.05 e or more.", "A Bader charge is not an oxidation state: in a salt it's usually smaller, and in an alloy it also counts how the atoms share the space.", "Our own script averages the atoms' charges, and gives any maximum of the density on a bond between two like atoms of a non-metal or metalloid to those atoms.", "The remaining notes are on the crystal's structure and ground state.", "In a wide-gap oxide of Ti, V, Nb, Ta, Mo or W, the gap in r²SCAN is typically 0 to 15% below the measured edge of absorption, by our tests."], "caution": "The crystal's structure or ground state is in some doubt; see the notes after the results.", "values": {"mean_charges_e": {"La": 2.23, "Nb": 2.86, "O": -1.27}, "charges_of_unlike_sites_e": {"O1": -1.27, "O2": -1.32, "O3": -1.24, "O4": -1.26}, "mean_basin_volumes_Å3": {"La": 18.4, "Nb": 9.0, "O": 13.7}}, "structure": {"cell": {"a": 3.947, "b": 14.639, "c": 5.682}, "sites": [["La", "4a", 0, 0.1702, 0], ["Nb", "4a", 0, 0.4148, 0.0497], ["O", "4a", 0, 0.0861, 0.5923], ["O", "4a", 0, 0.2998, 0.2585], ["O", "4a", 0, 0.3377, 0.7868], ["O", "4a", 0, 0.4682, 0.4037]], "relaxed_in": "r²SCAN", "starting_structure": "a calculated one from the Alexandria database"}, "ground_state": {"method": "r²SCAN", "program": "our DFT code", "energy_above_hull_meV_per_atom": 33, "magnetic_order": "none"}, "notes_on_the_results": {"notes": ["The remaining notes are on the crystal's structure and ground state.", "The crystal lies 33 meV per atom above another structure of this formula, a measured one (COD 1525401) in space group C2/c."]}, "run_times": {"this_property": ["Our DFT code, r²SCAN single point with Bader charges (12 atoms, 240 k-points): 23 s on 4 vCPUs (AMD EPYC)."]}}